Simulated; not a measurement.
{"formula": "Li7Cu2N3", "space_group": "R-3m", "property": "band gap under pressure", "method": {"name": "r²SCAN, from cells of slightly less and more volume with the shape and atoms relaxed, at 0 K", "program": "dft", "known_error": "In our tests of r²SCAN on nine mostly stiff crystals without moments, the gap's dE/d ln V was on average 1.0 eV from the measured one and its dE/dP 7 meV per GPa, though a soft crystal's error per GPa can be many times that."}, "caution": "Some of these results are doubtful; see the notes after them.", "structure": {"cell": {"a": 6.331, "c": 11.074}, "sites": [["Li", "3a", 0, 0, 0], ["Li", "18g", 0.334, 0, 0.5], ["Cu", "6c", 0, 0, 0.3335], ["N", "3b", 0, 0, 0.5], ["N", "6c", 0, 0, 0.1676]], "relaxed_in": "r²SCAN", "starting_structure": "a calculated one from the Materials Project"}, "values": {"gap_slope_with_pressure_meV_per_GPa": -19.2, "gap_slope_with_log_volume_eV": 1.28, "least_direct_gap_slope_with_log_volume_eV": 0.8, "hydrostatic_bulk_modulus_GPa": 66.8}, "ground_state": {"method": "r²SCAN", "program": "dft", "energy_above_hull_meV_per_atom": 11, "band_gap_eV": 0.32, "magnetic_order": "none"}, "notes_on_the_results": {"notes": ["With 1% less and more volume (steps of 0.01 in ln V), and the shape and atoms relaxed, the pressure changes by +0.68 and −0.65 GPa, which is a bulk modulus of 66.8 GPa. Each 1% of volume changes a by 0.42% and c by 0.17%.", "The r²SCAN gap changes by −13 meV when squeezed and by +13 meV when stretched, so dE/d ln V is 1.28 eV and dE/dP is −19.2 meV per GPa.", "The least direct gap changes by −8 meV when squeezed and by +8 meV when stretched, so its dE/d ln V is 0.80 eV and its dE/dP is −12.0 meV per GPa.", "A slope of under 1 eV in the volume is within the method's error, so even its sign is unsure.", "The remaining notes are on the crystal's structure and ground state.", "In r²SCAN, a gap as narrow as this crystal's is often half the real one, or less."]}, "run_times": {"this_property": ["r²SCAN relaxation in a fixed cell, 5 runs (12 atoms, 7×7×7 k-mesh): from 6 s (3 steps) to 16 s (1 step) on 16 vCPUs (Intel Xeon), summing to 49 s.", "r²SCAN single point with band energies, 3 runs (12 atoms, 175 k-points, bands at 44 k-points): 9 to 10 s each on 4 vCPUs (Intel Xeon), summing to 29 s.", "Together these used 15 vCPU-minutes."]}}